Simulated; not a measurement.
{"formula": "MgAl2S4", "space_group": "R-3m", "property": "Seebeck coefficient against doping and temperature", "of": {"carriers": "electrons"}, "method": {"name": "Boltzmann equation at a constant relaxation time, on HSE06's bands with spin–orbit coupling, as our own script fitted them to its levels and r²SCAN's", "program": "The DFT code and BoltzTraP2 26.3.1", "known_error": "In our only tests with gaps over 1 eV in r²SCAN, on three oxides and TiCoSb, whose gaps reach 2.2 eV, it fell short of all 14 measured coefficients, typically by a third. Our checks add no k-points between the lines that a note describes, so a value can occasionally be off by several times what they show, above all where many bands cross near an edge, as in a supercell."}, "notes": ["Each mass is that of one parabolic band with as many electrons and the same conductivity or Seebeck coefficient.", "The values without an axis are for grains of all orientations side by side.", "While one sign of carrier conducts, the coefficient depends on how the relaxation time changes with energy, and not on its length. The second set of values has scattering in proportion to the density of states, which in doped crystals missed measurements by more, nearly always falling short, and sometimes had the wrong sign.", "Doping only moves the Fermi level in the static crystal's bands, which is crude at 10²¹ per cm³. Phonon drag and polarons are left out, and whether the crystal can be so doped or so heated isn't calculated.", "The remaining notes are on the crystal's structure and ground state.", "The gap in r²SCAN+rVV10 is typically 20 to 30% too narrow, by our tests."], "structure": {"cell": {"a": 3.685, "c": 36.643}, "sites": [["Mg", "3a", 0, 0, 0], ["Al", "6c", 0, 0, 0.2369], ["S", "6c", 0, 0, 0.1224], ["S", "6c", 0, 0, 0.2957]], "relaxed_in": "r²SCAN+rVV10", "starting_structure": "a calculated one from the Materials Project"}, "values": {"net_doping_per_cm3": [1e+18, 1e+19, 1e+20, 1e+21], "seebeck_coefficient_microvolt_per_K": {"300 K": [-544, -347, -169, -61], "600 K": [-655, -458, -267, -106], "900 K": [-713, -515, -319, -139]}, "seebeck_coefficient_with_scattering_by_density_of_states_microvolt_per_K": {"300 K": [-486, -290, -112, -50], "600 K": [-585, -388, -200, -84], "900 K": [-653, -455, -264, -113]}, "seebeck_coefficient_by_axis_microvolt_per_K": {"a": {"300 K": [-547, -351, -173, -62], "600 K": [-660, -463, -272, -108], "900 K": [-717, -519, -323, -140]}, "c": {"300 K": [-516, -318, -130, -11], "600 K": [-588, -390, -195, -42], "900 K": [-634, -436, -240, -72]}}, "conductivity_over_relaxation_time_1e18_per_ohm_m_s": {"300 K": [0.06, 0.6, 6.0, 57], "600 K": [0.059, 0.59, 5.8, 57], "900 K": [0.057, 0.57, 5.7, 56]}, "conductivity_over_relaxation_time_by_axis_1e18_per_ohm_m_s": {"a": {"300 K": [0.081, 0.81, 8.2, 83], "600 K": [0.082, 0.82, 8.2, 83], "900 K": [0.082, 0.82, 8.2, 82]}, "c": {"300 K": [0.018, 0.18, 1.6, 4.8], "600 K": [0.012, 0.12, 1.1, 4.7], "900 K": [0.0084, 0.084, 0.77, 4.3]}}, "fermi_level_above_the_conduction_band_bottom_eV": {"300 K": [-0.1, -0.04, 0.04, 0.2], "600 K": [-0.25, -0.13, 0.0, 0.19], "900 K": [-0.44, -0.26, -0.07, 0.18]}, "conductivity_mass_in_electron_masses": {"300 K": [0.47, 0.47, 0.47, 0.49], "600 K": [0.48, 0.48, 0.48, 0.5], "900 K": [0.49, 0.49, 0.49, 0.5]}, "seebeck_mass_in_electron_masses": {"300 K": [1.5, 1.5, 1.6, 2.1], "600 K": [1.8, 1.8, 1.8, 1.9], "900 K": [1.8, 1.8, 1.8, 1.8]}, "highest_power_factor_over_relaxation_time_1e10_W_per_m_K2_s": {"300 K": 24, "600 K": 66, "900 K": 110}, "doping_at_that_power_factor_per_cm3": {"300 K": 6e+20, "600 K": 7e+20, "900 K": 9e+20}, "seebeck_coefficient_at_that_power_factor_microvolt_per_K": {"300 K": -85, "600 K": -133, "900 K": -150}, "with_a_coefficient_of_at_least_100_microvolt_per_K": {"highest_power_factor_over_relaxation_time_1e10_W_per_m_K2_s": {"300 K": 23}, "doping_at_that_power_factor_per_cm3": {"300 K": 4e+20}, "seebeck_coefficient_at_that_power_factor_microvolt_per_K": {"300 K": -102}}, "gap_of_these_bands_eV": 2.95}, "ground_state": {"method": "r²SCAN+rVV10", "program": "dft", "energy_above_hull_meV_per_atom": 38, "magnetic_order": "none"}, "notes_on_the_results": {"notes": ["The bands are r²SCAN's, corrected by a fit to HSE06's own levels at 56 k-points. Near the edges the fit misses a point that is left out of it by about 1 meV, on average.", "The bands have a gap of 2.95 eV, against a gap of 2.46 eV in r²SCAN with spin–orbit coupling.", "The sums count the calculated bands' states within 1.2 eV of the band edges, with BoltzTraP2's limit on the Fermi function's argument (fd._FD_XMAX) set to 60. For the second set, our script finds the mean squared velocity at each energy in bins of 0.005 meV, on up to eight randomly shifted k-meshes.", "BoltzTraP2 interpolated the bands from 1,727 k-points that symmetry leaves distinct, and misses further points near the edges by about 1 meV. The crystal's lattice planes lie up to 12.2 Å apart, so each k-point near a band edge was put on a line of 16 across the zone, at right angles to those planes. As a check, the sums were repeated with lines of half as many, and with a Fourier series that is smoother from one line to the next, each time with other random shifts. That changes the given tables of Seebeck coefficients and conductivities by 1% or less, with a coefficient's size taken as at least 86 μV/K and at most 500.", "The highest power factor is sought among the dopings of 10¹⁷ to 10²¹ per cm³ that give the coefficient the carriers' own sign, and leave the Fermi level within 0.5 eV of the gap. At 300 K its coefficient is under 100 μV/K in size, so the carriers' own conduction of heat would leave a poor thermoelectric.", "The remaining notes are on the crystal's structure and ground state.", "The crystal lies 38 meV per atom above another structure of this formula, a measured one (COD 1536643) in space group Pnma."]}, "run_times": {"this_property": ["r²SCAN single point, 2 runs (7 atoms): 4 s (100 k-points) and 5 s (256 k-points) on 4 vCPUs (AMD EPYC).", "r²SCAN single point with band energies, 2 runs (7 atoms, 100 k-points): 4 s (bands at 19 k-points) and 5 s (bands at 59 k-points) on 4 vCPUs (AMD EPYC).", "r²SCAN+SOC single point with band energies, 3 runs (7 atoms, 100 k-points): from 9 s (bands at 30 k-points) to 17 s (bands at 208 k-points) on 16 vCPUs (AMD EPYC), summing to 38 s.", "r²SCAN+SOC single point with band energies (7 atoms, 100 k-points, bands at 8 k-points): 8 s on 4 vCPUs (AMD EPYC).", "Gaussian-process model of a hybrid's correction to the bands, 3 runs: 1 to 2 s each on 4 vCPUs (AMD EPYC), summing to 4 s.", "HSE06+SOC single point with band energies, 2 runs (7 atoms, 49 k-points, light settings): 39 s (bands at 20 k-points) and 43 s (bands at 28 k-points) on 16 vCPUs (AMD EPYC).", "r²SCAN+SOC single point with band energies, 6 runs (7 atoms, 100 k-points): from 13 s to 16 s (both of those: bands at 236 k-points) on 16 vCPUs, summing to 87 s.", "BoltzTraP2, band interpolation and Boltzmann transport, 3 runs (7 atoms, 7 bands): from 19 s (875 irreducible k-points) to 42 s (1,727 irreducible k-points) on 4 vCPUs (AMD EPYC), summing to 97 s.", "Together these used 64 vCPU-minutes."]}}